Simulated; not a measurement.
{"property": "binding of a point defect to a dislocation", "host": "Si", "host_structure": "diamond-cubic", "dislocation": "90° Shockley partial", "burgers_vector": "1/6⟨112⟩, 2.22 Å long", "line": "⟨110⟩", "glide_plane": "{111}", "form": "glide set, with the double-period reconstruction", "defect": "As in place of Si", "series": ["Substitutes for Si, and its vacancy, at the 90° Shockley partial (double period) in Si, by defect", "As in place of Si at the dislocations of Si, by dislocation", "Substitutional As at the 90° Shockley partial (double period) in diamond-cubic elements, by host"], "definition": "The defect's energy in the perfect crystal less that at its best place found at the core, each over the same cell without it, so that a positive value means attraction. The defect is defined by the atoms added and removed, and may take any shape. The main value has the Fermi level at the middle of each method's own gap, and on each side the charge that HSE06 makes stable there, among those found. The cores' own bands keep their filling.", "cell": "A periodic cell of 576 atoms, 15.4 Å long along the line, has two straight dislocations of opposite sign, joined by a ribbon of intrinsic stacking fault. Each lies 19 Å from the nearest other, and the cell was strained to cancel its mean stress, except along the line. One dislocation takes the defect.", "method": "Plane-wave PAW DFT in our DFT code, at 0 K, with no vibrations or spin–orbit coupling. Every run has a cutoff of 330 eV (the middle of its fade, and below the program's default for many elements) and Gaussian smearing of 0.01 eV. r²SCAN relaxed the structures, at its own lattice. The values in HSE06 and a dielectric-dependent r²SCAN hybrid (8.5% exact exchange, which is 1/ε∞ in r²SCAN) are single points on those. Each supercell's energy follows our DFT code's search for lower electronic states, magnetic ones included. The reference is a perfect supercell of 576 atoms with the same length along the line. Forces are under 0.02 eV/Å, at the k-point (¼, ¼, ¼). Charged cells have Kumagai and Oba's correction, with r²SCAN's static permittivity (a mean of 11.7), and the two cells are aligned by the potential at the atoms farthest from the cores. A charge counts only where our own test finds its carriers bound to the defect, and not spread through the cell or along a core. A carrier that only a hybrid's own relaxation would trap is missed.", "search": "At the core the learned potential PET-MAD made 79 relaxations, from unlike sites and from random leaps. At each charge of the main search another learned potential relaxed 59 starts. DFT relaxed 21 structures: the lowest of those and some sites picked for their strain or bonding, and at other charges its own lowest and some with a bond opened. The perfect crystal was searched likewise, with 3 in DFT.", "known_errors": "This kind of calculation missed its small check against measurements. In Si, r²SCAN binds neutral O 44% and neutral B 90% more strongly than measured, and neutral Au 53% more weakly, though measurements average over sites. A weaker check of sites, mostly against images of nitride alloys, passed with 9 of 10: in eight cases in GaN, AlN and diamond (four from one experiment) r²SCAN puts the solute on the observed side of the core, as its size alone would, and in GaN it picks the dislocation that gathers more Al, but not the one that gathers more Mg. Binding energies in other hosts, and the charge levels, are unchecked. In 15 repeats, a cell with 1.8 times the atoms changed r²SCAN's binding by 0.025 eV (3%) on average, and by up to 0.08 eV (20%) for a charged dopant in GaAs. In 5, a longer line changed it by 0.016 eV (1%) on average. In 29 random cases, two searches from different seeds, one twice as wide and neither with exchanges of atoms, gave main values within 0.05 eV in 25. For a vacancy and an interstitial in SiC they differed by 0.6 and 0.7 eV (19 and 66%). In 6 cases the energy at some charge differed by over 0.1 eV, so the other charges and the levels are less sure. On 67 bindings in 14 semiconductors, r²SCAN in VASP differed by 0.024 eV (2%) on average, and at most by 0.18 eV (43%), for Cu in InP. That leaves out five in which VASP ended in another spin state, and those in which it gave no value. In 58 tests of r²SCAN, PBEsol and RPBE on small cells, these settings gave forces within 0.5% of those at 600 eV with the default cores.", "charge": {"at_the_core": 1, "in_the_perfect_crystal": 1}, "binding_energy_eV": {"r²SCAN": 0.15, "HSE06": 0.15, "dielectric-dependent r²SCAN hybrid": 0.15}, "agreement": "All find attraction. They span 0.00 eV, or 0% of their mean size.", "by_charge": {"+1": {"r²SCAN at the core": "4 Si at 2.36–2.40 Å, 0.0 μB", "r²SCAN in the perfect crystal": "4 Si at 2.42 Å, 0.0 μB", "binding_eV": {"r²SCAN": 0.15, "HSE06": 0.15}}, "0": {"r²SCAN at the core": "4 Si at 2.38–2.46 Å, 1.0 μB, but not stable while the clean core is neutral, so the core itself may hold these carriers", "r²SCAN in the perfect crystal": "leaves electrons in a band"}, "−1": {"r²SCAN at the core": "4 Si at 2.38–2.46 Å, 0.0 μB, but not stable while the clean core is neutral, so the core itself may hold these carriers", "r²SCAN in the perfect crystal": "leaves electrons in a band"}, "−3": {"r²SCAN at the core": "leaves electrons in a band", "r²SCAN in the perfect crystal": "not calculated"}}, "charge_levels": {"about": "Transitions between the charges that count, in eV above the perfect crystal's valence edge, so with no shallow, hydrogen-like ones. HSE06 has only the charges that r²SCAN makes stable in or near its gap, at the core or in the crystal. The core's are given only within the window in which the clean core stays neutral, as judged by the clean array's bands and by opening a bond to trap two carriers.", "r²SCAN": {"crystal's_gap": 0.77, "in_the_perfect_crystal": "none found", "window": [0.07, 0.59], "at_the_core": "none found", "binding_eV_with_the_Fermi_level_at_the_window's_ends": [0.15, 0.15]}, "HSE06": {"crystal's_gap": 1.15, "in_the_perfect_crystal": "none found", "window": [0.09, 0.97], "at_the_core": "none found", "binding_eV_with_the_Fermi_level_at_the_window's_ends": [0.15, 0.15]}}, "by_place": {"about": "r²SCAN's binding at each unlike place that it relaxed, with the charge +1 there and in the perfect crystal.", "columns": ["x from the core's middle (Å)", "y", "the clean site's volume (% over the crystal's)", "nearest atoms", "binding (eV)"], "rows": [[-2.2, -3.6, -5.9, "4 Si at 2.36–2.40 Å", 0.15], [3.3, -2.8, -2.8, "4 Si at 2.38–2.40 Å", 0.13], [0.0, -2.7, -1.1, "4 Si at 2.36–2.45 Å", 0.12], [4.0, 0.5, -2.8, "4 Si at 2.39–2.46 Å", 0.09], [-4.0, 0.5, -2.9, "4 Si at 2.39–2.45 Å", 0.08], [0.6, -0.5, 0.0, "4 Si at 2.39–2.50 Å", 0.03], [-11.0, -8.9, 0.1, "4 Si at 2.42–2.43 Å", 0.0, "between the dislocations"], [0.2, 2.8, 6.6, "4 Si at 2.44–2.52 Å", -0.07]]}, "structures_in_r²SCAN": {"about": "Of the main states. Atoms are given in Å from the guest, with z along the line, and at the core y normal to {111}. The crystal's nearest neighbours are 2.36 Å apart. A Löwdin charge depends on its basis, and suits only a comparison of the two places.", "clean_core": {"period_ang": 7.7, "in_7.70_ang_of_line": {"rings_of_3_4_5_or_7_atoms": {"5": 4, "7": 8}, "atoms_without_their_four_usual_neighbours": {}}, "shortest_and_longest_bonds_ang": {"Si–Si": [2.31, 2.46]}, "least_and_greatest_bond_angle_deg": [94, 134]}, "at_the_core": {"ang_from_the_core's_middle": 4.2, "side": "the extra half-plane's (compressed)", "clean_site's_Voronoi_volume_percent_over_the_crystal's": -5.9, "clean_site's_neighbours": {"Si": 4}, "electron's_potential_energy_at_the_clean_site_over_the_far_atoms'_eV": 0.29, "nearest_atoms": "4 Si at 2.36–2.40 Å", "ang_off_its_site": 0.01, "host_atoms_that_moved_over_0.3_bonds": 0, "Lowdin_charge_e": 0.06, "moment_added_to_the_cell_muB": 0.0, "charge_correction_eV": 0.07, "atoms": ["As 0.00 0.00 0.00", "Si 2.18 0.89 0.17", "Si -0.02 -2.37 0.00", "Si -1.05 0.87 1.95", "Si -1.00 0.97 -1.96", "Si 1.59 3.13 0.67", "Si -0.63 3.14 1.66", "Si 3.25 0.04 -1.78", "Si -3.20 0.17 -1.93", "Si 1.08 -3.01 1.96", "Si -2.25 -3.01 -0.01", "Si 1.09 -3.04 -1.94", "Si -3.25 0.12 1.91", "Si 0.08 0.14 -3.84", "Si 3.26 0.05 2.05", "Si 0.08 0.14 3.88", "Si -0.70 3.33 -1.97"]}, "in_the_perfect_crystal": {"nearest_atoms": "4 Si at 2.42 Å", "ang_off_its_site": 0.0, "host_atoms_that_moved_over_0.3_bonds": 0, "Lowdin_charge_e": 0.04, "moment_added_to_the_cell_muB": 0.0, "charge_correction_eV": 0.07, "atoms": ["As 0.00 0.00 0.00", "Si 0.00 2.42 0.00", "Si -2.29 -0.81 0.00", "Si 1.14 -0.81 1.98", "Si 1.14 -0.81 -1.98", "Si 3.35 0.01 -1.92", "Si 1.11 -3.16 -1.92", "Si 1.11 -3.16 1.92", "Si 3.35 0.01 1.92", "Si -3.34 0.01 1.94", "Si -2.22 -3.16 0.00", "Si -3.34 0.01 -1.94", "Si 2.24 3.15 0.00", "Si -1.12 3.15 1.94", "Si -0.01 0.01 -3.86", "Si -1.12 3.15 -1.94", "Si -0.01 0.01 3.86"]}}, "run_times": ["r²SCAN relaxation of the host alone in the dipole's cell, with a search for lower electronic states, in our DFT code (576 atoms): 339 s on 32 vCPUs (AMD EPYC).", "a search of a defect's sites and shapes, with the learned potential PET-MAD, 2 runs (576 atoms): 208 to 247 s each on 16 vCPUs (Intel Xeon).", "r²SCAN relaxation of the defect in the dipole's cell, with a search for lower electronic states, in our DFT code, 19 runs (576 atoms): 394 to 1,465 s each on 32 vCPUs (AMD EPYC, Intel Xeon).", "relaxations with a learned potential, and not DFT, 7 runs (576 atoms): 4 to 12 s each on one shared H100.", "r²SCAN relaxation of the defect in the dipole's cell, with a search for lower electronic states, in our DFT code, 2 runs (576 atoms): 30 to 72 s each on one H100.", "HSE06 single point of the defect in the dipole's cell, with a search for lower electronic states, in our DFT code, 3 runs (576 atoms): 49 to 53 s each on one H200.", "HSE06 single point of the host alone in the dipole's cell, with a search for lower electronic states, in our DFT code (576 atoms): 44 s on one H200.", "r²SCAN relaxation of carriers that the clean core traps, in the dipole's cell, with a search for lower electronic states, in our DFT code, 2 runs (576 atoms): 328 to 339 s each on 32 vCPUs (AMD EPYC).", "dielectric-dependent r²SCAN hybrid single point of the defect in the dipole's cell, with a search for lower electronic states, in our DFT code (576 atoms): 66 s on one H200.", "dielectric-dependent r²SCAN hybrid single point of the host alone in the dipole's cell, with a search for lower electronic states, in our DFT code (576 atoms): 54 s on one H200.", "r²SCAN relaxation of the host alone in the perfect supercell, with a search for lower electronic states, in our DFT code (576 atoms): 321 s on 32 vCPUs (AMD EPYC).", "r²SCAN relaxation of the defect in the perfect supercell, with a search for lower electronic states, in our DFT code, 3 runs (576 atoms): 337 to 852 s each on 32 vCPUs (AMD EPYC).", "HSE06 single point of the defect in the perfect supercell, with a search for lower electronic states, in our DFT code (576 atoms): 52 s on one H200.", "HSE06 single point of the host alone in the perfect supercell, with a search for lower electronic states, in our DFT code (576 atoms): 47 s on one H100.", "dielectric-dependent r²SCAN hybrid single point of the defect in the perfect supercell, with a search for lower electronic states, in our DFT code (576 atoms): 69 s on one H200.", "dielectric-dependent r²SCAN hybrid single point of the host alone in the perfect supercell, with a search for lower electronic states, in our DFT code (576 atoms): 56 s on one H200."]}